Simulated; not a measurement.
{"series": "The resistance of the (10-12) twin boundary in WC type conductors", "what_changes": "the conductor, and with it any crystal structure and the boundary's lowest form, such as which element lies on its plane", "about": "These values are gathered from the members' own records, and the series may have further members that aren't given here. A pair of members is compared in the methods that have both. The methods disagree on it if two put it in opposite orders, each by more than any stated margin, and it's otherwise too close to tell if one is within that margin. Signs are counted likewise. A percentage is null where the mean size is within the margin. Agreement between methods doesn't show that they're right.", "quantities": [{"quantity": "the specific resistance at 300 K, in fΩ m²", "methods_and_checks": [{"for": ["MoP (WC type)"], "about": "Landauer transmission from plane-wave DFT, in r²SCAN, PBEsol and LAK (the meta-GGA of Lebeda, Aschebrock and Kümmel), across one flat, ordered boundary that r²SCAN relaxed from potentials' proposals. The resistance leaves out the perfect crystals' ballistic one. We found no usable measurement of the resistance of a boundary or fault in such a compound. On elemental metals' clean boundaries this method missed its lab check, as in earlier studies, since real polycrystals resisted up to several times as much."}, {"for": ["TaN (WC type)", "WC (WC type)"], "about": "Landauer transmission from plane-wave DFT, in r²SCAN, PBEsol, LAK (the meta-GGA of Lebeda, Aschebrock and Kümmel) and PBEsol+SOC (with spin–orbit coupling), across one flat, ordered boundary that r²SCAN relaxed from potentials' proposals. The resistance leaves out the perfect crystals' ballistic one. We found no usable measurement of the resistance of a boundary or fault in such a compound. On elemental metals' clean boundaries this method missed its lab check, as in earlier studies, since real polycrystals resisted up to several times as much."}], "members": [{"member": "MoP (WC type)", "r²SCAN": 1.11, "PBEsol": 1.09, "LAK": 1.12}, {"member": "TaN (WC type)", "note": "In r²SCAN, PBEsol, LAK and PBEsol+SOC: a crystal has few channels. In LAK and PBEsol+SOC: a crystal's potential in the slab strays from its bulk's by over 0.15 eV somewhere, so the slab may be too short. In PBEsol+SOC: the program warned of cutoff below recommended.", "r²SCAN": 148.0, "PBEsol": 195.0, "LAK": 137.0, "PBEsol+SOC": 384.0}, {"member": "WC (WC type)", "r²SCAN": 4.21, "PBEsol": 3.89, "LAK": 4.56, "PBEsol+SOC": 4.78}], "agreement": {"margin": 0.02, "all methods": {"on_each_member's_sign": {"agree": 3, "disagree": 0}, "on_each_pair's_order": {"agree": 3, "disagree": 0}}, "PBEsol against r²SCAN": {"on_each_member's_sign": {"agree": 3, "disagree": 0}, "on_each_pair's_order": {"agree": 3, "disagree": 0}, "mean_difference": 15.6, "mean_absolute_difference_as_percent_of_the_mean_size": 30.9, "mean_absolute_difference_in_changes_between_members_as_percent_of_their_mean_size": 32.2}, "LAK against r²SCAN": {"on_each_member's_sign": {"agree": 3, "disagree": 0}, "on_each_pair's_order": {"agree": 3, "disagree": 0}, "mean_difference": -3.55, "mean_absolute_difference_as_percent_of_the_mean_size": 7.4, "mean_absolute_difference_in_changes_between_members_as_percent_of_their_mean_size": 7.7}, "PBEsol+SOC against r²SCAN": {"on_each_member's_sign": {"agree": 2, "disagree": 0}, "on_each_pair's_order": {"agree": 1, "disagree": 0}, "mean_difference": 118.0, "mean_absolute_difference_as_percent_of_the_mean_size": 155.4, "mean_absolute_difference_in_changes_between_members_as_percent_of_their_mean_size": 163.7}}}]}